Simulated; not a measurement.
{"formula": "NaAmNb4O12", "space_group": "I4/mmm", "property": "magnetic ground state among collinear orders", "method": {"name": "r²SCAN", "program": "dft", "known_error": "On compounds of Ce, Yb and the actinides in our tests, it told rightly whether a magnet has a net moment or is an antiferromagnet in 29 of 41, and gave moments to 30 of 43 that have no magnetic order."}, "notes": ["The moments are spins alone, and a site's is that within a sphere whose radius is about 0.4 of its atom's shortest bond.", "The values with spin–orbit coupling rest on a further run, with no atom moved and the spins started along c. All the others leave it out.", "Nearly all the compounds of Am from which the hull is built are copies of like elements' compounds, so a missing competing phase is likelier than usual.", "A partly filled 5f shell has several states in r²SCAN, and a calculation can end in one that is up to 0.1 eV per atom above the lowest, with another gap and another ranking of the magnetic orders. In our tests against measurement, r²SCAN bound trivalent americium too weakly, by about 0.8 eV for each Am atom, and tetravalent by 0.4. So it can make americium divalent where it really isn't.", "The moments on americium are the spins alone, without the orbital moment. In trivalent americium, the usual kind, the orbital moment cancels the spin, so americium may really have no moment.", "r²SCAN puts the filled 5f levels of americium too high and the empty ones too low, so the real gap may be much wider than r²SCAN's, as it was by 1.5 to 2 eV in our tests of three dioxides.", "The ground state's two gaps alone don't show whether spin–orbit coupling has inverted the bands.", "With spin–orbit coupling a gap in r²SCAN is usually too narrow, unless the bands are inverted, so it needn't be nearer the real one than the gap without."], "caution": "Some of these results are doubtful; see the notes after them.", "structure": {"cell": {"a": 5.545, "c": 15.774}, "sites": [["Na", "2a", 0, 0, 0], ["Am", "2b", 0, 0, 0.5], ["Nb", "8g", 0, 0.5, 0.1285], ["O", "4c", 0, 0.5, 0], ["O", "4d", 0, 0.5, 0.25], ["O", "16m", 0.243, 0.243, 0.3868]], "relaxed_in": "r²SCAN", "starting_structure": "a guess, made by putting other elements into another crystal's structure, with its cell estimated from like compounds, by learned potentials and a fit to DFT's volumes"}, "values": {"magnetic_order": "ferromagnetic", "kind_of_order_is_decided_in_this_method": false, "net_moment_μB_per_formula_unit": 6.0, "magnetisation_T": 0.29, "site_moments_μB": {"Am": 5.68}, "with_spin_orbit": {"sizes_of_spin_moments_μB": {"Am": 5.51}, "net_spin_moment_μB_per_formula_unit": 5.85}, "without_it_on_the_same_k_points": {"sizes_of_spin_moments_μB": {"Am": 5.68}, "net_spin_moment_μB_per_formula_unit": 6.0}, "list_of_orders": [{"order": "spins opposed in half of the Am–Am pairs at 5.54 Å and half at 8.81 Å", "energy_meV_per_magnetic_atom": -0.2}, {"order": "parallel spins", "energy_meV_per_magnetic_atom": 0}, {"order": "spins opposed in all of the Am–Am pairs at 5.54 Å and half at 8.81 Å", "energy_meV_per_magnetic_atom": 0.0}, {"order": "spins opposed in none of the Am–Am pairs at 5.54 Å and all at 8.81 Å", "energy_meV_per_magnetic_atom": 0.1}]}, "ground_state": {"method": "r²SCAN", "program": "dft", "energy_above_hull_meV_per_atom": 58}, "notes_on_the_results": {"notes": ["By their coarse meshes of k-points, the list's energies can be several meV off.", "The lowest orders that were compared lie within 1 meV per magnetic atom of each other, so in this method the crystal would order only below about 10 K, if at all, unless other pairs of spins couple more strongly.", "The magnetic order is undecided, since the lowest states are too close to rank with confidence. One of them has opposed spins and no net moment, and the values are for another. The pairs that O bridges at over 140° are Am–O–Am at 5.54 Å (180°).", "No state is clearly lower than this one, of those found from four collinear starts. The list's distances and energies, per Am, are from rougher runs with fewer k-points, on the structure relaxed from parallel spins. With the full k-points, and relaxed only where that promised a gain, the best other state lies 0.2 meV per Am lower. That is so slight that parallel spins are shown by convention. The gap depends on the order: in r²SCAN and on the same k-points, another state, with opposed spins and no net moment, has a gap that is 0.07 eV wider. In the rougher runs, an opposed order at 0.0 meV per Am has a gap in r²SCAN that is 0.31 eV wider than parallel spins'."]}}